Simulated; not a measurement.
{"material": "amorphous SiO₂/largely crystalline HfO₂ with an oxide layer of 75% Sc and 25% Ag", "family": "dipole layers between amorphous silica and largely crystalline hafnia", "design": {"dopant": "Sc", "codopant": "Ag", "share": 25}, "added_cations_1e14_per_cm2": {"Ag": 1.81, "Sc": 5.44}, "method": "Learned potentials made this structure. NEP89 quenched the two films, and PET-MAD relaxed them, and then, with every mass set to 25 u, melted the middle of the stack at 5000 K, held it at 3200 K for 4.5 ps, cooled it to 1400 K in 9 ps and then to 100 K, and relaxed it. r²SCAN at 500 eV (PAW, Γ point, dipole correction) then relaxed it for up to 12 steps, towards 0.12 eV/Å. Atoms tagged 0 stayed where the potentials put them, and those tagged 2 moved as one body. The undoped stacks' and crystalline oxides' values were calculated beforehand in the DFT code, with the same PAW files. A threshold shift is the vacuum step of a blank, which is the same stack with a layer of HfO₂, less this stack's.", "check_against_measurements": "This method missed its check: for six elements, differences between mean shifts were 0.32 V off, where 0.25 was allowed and predicting no change gives 0.44. That supports a large change's direction, and not its size. The other quantities are unchecked. No measured shift was compared for Ag. Measured with Sc alone, in other stacks: −0.05 V for a whole film of its oxide, with fixed charge taken out (Adachi et al., ECS Transactions 11(4), 157, 2007).", "limits": "There is no silicon channel, gate metal or fixed charge, and the layer was put at the interface by hand. The potentials have no explicit long-range electrostatics. PET-MAD's energies favour large dipoles more than r²SCAN's do, so it probably exaggerates differences between layers. The slab's free faces can set its gap. The melt's height is fixed by an assumed volume for each oxide, which the added thickness mostly repeats.", "note": "This is one small glass. Its step scatters from glass to glass by 0.6 to 1.2 V, depending on the layer, so only the mean of many is a prediction. A state's shares are as the DFT code divides it among the atoms, and another division would give other shares.", "zero_of_the_shifts": "The blank only adds HfO₂ to HfO₂, which should shift nothing, yet its vacuum step lies 0.26 ± 0.05 V from that of the stack with no layer, for an unknown cause. So the zero of these shifts is unsure by about that much, and those from the blank were mostly more negative than the measured ones.", "threshold_shift_of_all_cells_V": {"mean": -0.388, "standard_error": 0.074, "cells": 125, "mean_from_the_stack_with_no_layer": -0.122}, "r2SCAN": {"vacuum_step_hafnia_less_silica_eV": -0.269, "slab_gap_eV": 3.511, "highest_filled_state_shares": {"O": 0.53, "Si": 0.0, "Hf": 0.02, "Sc": 0.01, "Ag": 0.43}, "lowest_empty_state_shares": {"O": 0.32, "Si": 0.05, "Hf": 0.0, "Sc": 0.58, "Ag": 0.06}, "threshold_shift_V": -0.647, "largest_force_left_eV_per_angstrom": 0.214, "dopants": {"Ag": {"effective_coordination_number": 4.05, "oxygen_bond_angstrom": 2.411, "share_of_its_oxygens_on_Si": 0.67, "share_of_its_oxygens_on_Hf": 0.44}, "Sc": {"effective_coordination_number": 4.66, "oxygen_bond_angstrom": 2.066, "share_of_its_oxygens_on_Si": 0.56, "share_of_its_oxygens_on_Hf": 0.59}}, "Si_O_Si_bridges": 40, "oxygens_on_one_Si": 16, "O_O_bonds": 0}, "structure_from_the_learned_potentials": {"cell_angstrom": [10.5, 10.5, 29.0], "elements": "O O O O O O O O O O Si O O Si O Si O Si Si Si O O Si O Si Si O O O O O O O O O Si Si Si Si O O O O Si Si Si Si O O O O O O Si O Si Si Si O Si Si O O O Si O O O O O O O O O Hf O O Hf O O O O Hf Hf O Hf Hf O O O O O O O Hf Hf Hf O O O Hf O O O O Hf O O O O O Hf Hf O O O O Hf O O O Hf Hf O O Hf Hf O O O Hf O Hf O O Hf Hf O Hf O Hf O O O O Sc Sc O O Sc Sc Sc O Sc O O O Ag O Ag O O", "tags": "111111010110011001101100110001111110100000001100101011010100010101000000212212122222111121121111122112211112221212222211212122112222211111212211111111111111111111", "positions_angstrom": [[3.044, 5.707, 15.904], [8.708, 6.606, 11.027], [10.12, 10.317, 11.187], [5.24, 2.974, 17.853], [10.18, 4.241, 10.698], [1.164, 7.95, 17.426], [4.453, 9.65, 6.931], [0.42, 1.244, 13.785], [8.537, 1.467, 6.482], [2.998, 5.669, 13.196], [3.533, 5.042, 11.793], [7.376, 3.233, 5.169], [0.946, 4.693, 7.171], [4.591, 2.821, 13.515], [5.284, 0.147, 10.648], [6.876, 3.673, 9.093], [5.668, 2.308, 6.694], [7.111, 1.334, 14.614], [1.159, 3.584, 10.559], [7.638, 4.477, 6.21], [7.594, 4.554, 10.196], [6.949, 2.104, 9.581], [7.037, 1.801, 5.955], [3.736, 7.984, 8.99], [1.859, 1.492, 12.965], [0.124, 10.333, 9.658], [4.227, 7.091, 6.583], [0.634, 2.072, 6.763], [2.06, 8.692, 7.064], [9.767, 1.079, 16.233], [4.388, 3.646, 12.079], [4.332, 6.098, 10.865], [6.743, 1.067, 16.161], [2.233, 4.729, 10.884], [6.195, 5.704, 16.202], [10.15, 5.696, 7.195], [3.0, 6.648, 14.521], [1.544, 3.213, 7.5], [5.978, 0.838, 9.342], [6.539, 0.26, 5.578], [0.088, 8.867, 8.897], [5.784, 6.479, 8.56], [7.687, 3.846, 7.708], [4.573, 2.698, 7.82], [7.42, 7.386, 11.705], [4.967, 7.13, 9.796], [0.469, 8.68, 7.315], [9.09, 5.178, 6.07], [6.164, 7.831, 10.676], [5.279, 3.87, 8.735], [8.371, 2.421, 14.412], [10.352, 9.984, 6.539], [1.714, 0.194, 9.526], [9.928, 2.046, 14.953], [9.738, 0.863, 8.67], [0.486, 7.667, 15.894], [5.798, 6.813, 6.953], [9.047, 5.3, 10.16], [4.536, 1.378, 8.776], [9.944, 0.983, 7.069], [3.575, 8.362, 7.401], [6.816, 6.559, 12.937], [6.461, 5.6, 6.124], [1.501, 2.367, 11.6], [6.073, 9.755, 6.794], [5.796, 1.668, 13.618], [9.519, 5.755, 8.688], [6.605, 8.215, 6.642], [3.15, 3.108, 7.16], [6.627, 10.364, 8.21], [1.504, 2.949, 9.088], [10.481, 7.232, 6.798], [4.713, 1.474, 22.013], [8.5, 8.073, 17.882], [1.21, 8.196, 23.403], [1.208, 9.45, 21.82], [8.235, 0.095, 18.159], [6.459, 5.611, 22.302], [0.83, 2.946, 17.942], [1.213, 6.724, 22.015], [6.459, 4.236, 23.773], [8.206, 9.452, 21.82], [9.96, 5.613, 22.303], [4.712, 2.944, 23.404], [2.977, 0.12, 20.183], [1.189, 3.994, 19.736], [9.934, 1.504, 18.412], [9.97, 5.383, 20.102], [8.21, 6.727, 22.013], [6.544, 8.14, 19.591], [1.238, 0.365, 18.221], [1.213, 4.198, 21.823], [8.219, 2.711, 18.09], [4.631, 7.928, 17.997], [1.247, 9.483, 19.685], [9.948, 6.617, 18.4], [2.999, 6.708, 18.455], [2.962, 1.796, 23.83], [2.96, 4.237, 23.781], [0.092, 3.478, 15.179], [8.143, 4.044, 19.702], [9.955, 1.798, 23.83], [2.962, 7.048, 23.831], [8.161, 5.559, 18.224], [2.994, 2.926, 19.637], [6.605, 7.087, 17.79], [4.546, 5.392, 18.211], [6.46, 9.488, 23.778], [8.21, 1.479, 22.004], [4.71, 6.726, 22.011], [2.826, 8.165, 19.76], [9.958, 0.362, 22.304], [4.83, 4.036, 19.745], [6.459, 7.045, 23.83], [9.96, 7.047, 23.829], [4.716, 9.451, 21.818], [4.707, 4.199, 21.822], [2.96, 0.362, 22.303], [2.959, 5.452, 20.176], [6.477, 2.762, 19.967], [1.209, 1.474, 22.02], [4.701, 9.362, 19.589], [4.712, 8.196, 23.402], [9.943, 0.156, 20.124], [2.96, 9.489, 23.772], [8.21, 2.946, 23.399], [6.515, 1.423, 18.362], [6.494, 0.099, 20.09], [8.21, 4.204, 21.817], [6.465, 1.795, 23.827], [8.209, 8.196, 23.404], [9.958, 4.239, 23.774], [6.462, 0.359, 22.302], [6.439, 5.292, 20.194], [9.942, 2.852, 19.994], [4.601, 4.259, 16.465], [8.273, 9.231, 19.693], [10.256, 6.24, 16.271], [1.21, 2.947, 23.407], [4.681, 0.364, 18.216], [2.961, 5.609, 22.307], [9.955, 9.489, 23.775], [10.132, 8.123, 19.775], [6.803, 8.29, 16.09], [4.272, 7.627, 14.344], [1.343, 4.253, 16.467], [9.449, 9.781, 12.979], [1.295, 5.445, 18.238], [8.068, 8.74, 12.249], [3.232, 0.661, 10.504], [8.315, 9.697, 16.236], [6.14, 7.023, 14.705], [1.612, 7.47, 14.707], [2.94, 1.575, 18.191], [7.929, 10.465, 14.207], [2.599, 0.193, 12.342], [9.942, 8.779, 15.279], [4.933, 9.36, 12.624], [3.066, 2.235, 13.796], [8.292, 4.366, 16.095], [5.062, 3.899, 14.581], [2.97, 3.071, 16.594]]}, "structure_after_r2SCAN": {"cell_angstrom": [10.5, 10.5, 29.0], "elements": "O O O O O O O O O O Si O O Si O Si O Si Si Si O O Si O Si Si O O O O O O O O O Si Si Si Si O O O O Si Si Si Si O O O O O O Si O Si Si Si O Si Si O O O Si O O O O O O O O O Hf O O Hf O O O O Hf Hf O Hf Hf O O O O O O O Hf Hf Hf O O O Hf O O O O Hf O O O O O Hf Hf O O O O Hf O O O Hf Hf O O Hf Hf O O O Hf O Hf O O Hf Hf O Hf O Hf O O O O Sc Sc O O Sc Sc Sc O Sc O O O Ag O Ag O O", "tags": "111111010110011001101100110001111110100000001100101011010100010101000000212212122222111121121111122112211112221212222211212122112222211111212211111111111111111111", "positions_angstrom": [[3.12, 6.462, 15.625], [8.755, 6.662, 11.008], [10.009, 10.275, 11.132], [5.22, 3.682, 17.516], [10.193, 4.256, 10.698], [1.305, 8.706, 16.896], [4.453, 9.65, 6.931], [0.509, 1.71, 13.626], [8.537, 1.467, 6.482], [2.974, 6.039, 13.038], [3.478, 5.295, 11.686], [7.376, 3.233, 5.169], [0.946, 4.693, 7.171], [4.654, 3.152, 13.359], [5.281, 0.204, 10.654], [6.876, 3.673, 9.093], [5.668, 2.308, 6.694], [7.221, 1.866, 14.245], [1.21, 3.711, 10.507], [7.638, 4.477, 6.21], [7.604, 4.572, 10.182], [6.954, 2.104, 9.564], [7.037, 1.801, 5.955], [3.736, 7.984, 8.99], [1.979, 1.746, 12.941], [0.104, 10.326, 9.649], [4.227, 7.091, 6.583], [0.634, 2.072, 6.763], [2.06, 8.692, 7.064], [9.803, 1.76, 15.927], [4.305, 3.906, 11.939], [4.364, 6.29, 10.831], [6.884, 1.692, 15.812], [2.186, 4.961, 10.758], [6.306, 6.359, 15.819], [10.15, 5.696, 7.195], [3.09, 7.226, 14.167], [1.544, 3.213, 7.5], [5.978, 0.838, 9.342], [6.539, 0.26, 5.578], [0.088, 8.867, 8.897], [5.784, 6.479, 8.56], [7.687, 3.846, 7.708], [4.573, 2.698, 7.82], [7.392, 7.317, 11.668], [5.035, 7.245, 9.763], [0.469, 8.68, 7.315], [9.09, 5.178, 6.07], [6.296, 7.93, 10.556], [5.279, 3.87, 8.735], [8.467, 2.922, 13.96], [10.352, 9.984, 6.539], [1.688, 0.202, 9.567], [9.996, 2.648, 14.598], [9.738, 0.863, 8.67], [0.64, 8.327, 15.427], [5.798, 6.813, 6.953], [9.056, 5.32, 10.17], [4.536, 1.378, 8.776], [9.944, 0.983, 7.069], [3.575, 8.362, 7.401], [6.66, 6.361, 12.713], [6.461, 5.6, 6.124], [1.741, 2.526, 11.492], [6.073, 9.755, 6.794], [5.89, 2.07, 13.278], [9.519, 5.755, 8.688], [6.605, 8.215, 6.642], [3.15, 3.108, 7.16], [6.627, 10.364, 8.21], [1.504, 2.949, 9.088], [10.481, 7.232, 6.798], [4.845, 2.398, 21.591], [8.619, 8.859, 17.499], [1.343, 9.12, 22.98], [1.34, 10.374, 21.397], [8.333, 0.881, 17.813], [6.592, 6.535, 21.88], [0.746, 3.876, 17.525], [1.345, 7.648, 21.592], [6.591, 5.16, 23.35], [8.339, 10.376, 21.397], [10.092, 6.537, 21.88], [4.845, 3.868, 22.982], [3.13, 1.029, 19.757], [1.263, 4.84, 19.327], [10.019, 2.332, 18.015], [10.093, 6.272, 19.694], [8.342, 7.651, 21.59], [6.684, 9.0, 19.184], [1.377, 1.276, 17.824], [1.346, 5.122, 21.4], [8.292, 3.514, 17.683], [4.786, 8.701, 17.622], [1.395, 10.402, 19.298], [10.096, 7.437, 17.98], [3.123, 7.52, 18.026], [3.094, 2.72, 23.408], [3.092, 5.161, 23.358], [0.132, 4.107, 14.75], [8.26, 4.885, 19.288], [10.088, 2.722, 23.407], [3.094, 7.972, 23.408], [8.332, 6.348, 17.79], [3.063, 3.816, 19.223], [6.697, 7.8, 17.444], [4.684, 6.189, 17.801], [6.592, 10.412, 23.356], [8.343, 2.403, 21.582], [4.843, 7.65, 21.589], [2.93, 9.062, 19.259], [10.09, 1.286, 21.881], [4.931, 4.889, 19.357], [6.591, 7.969, 23.407], [10.092, 7.971, 23.406], [4.849, 10.375, 21.395], [4.84, 5.123, 21.399], [3.092, 1.286, 21.88], [3.115, 6.359, 19.762], [6.589, 3.642, 19.565], [1.342, 2.398, 21.597], [4.841, 10.162, 19.181], [4.844, 9.12, 22.98], [10.068, 1.024, 19.72], [3.093, 10.413, 23.349], [8.343, 3.87, 22.976], [6.63, 2.224, 18.0], [6.607, 0.972, 19.7], [8.343, 5.128, 21.394], [6.597, 2.719, 23.405], [8.342, 9.12, 22.981], [10.091, 5.163, 23.352], [6.595, 1.283, 21.88], [6.559, 6.196, 19.726], [10.025, 3.705, 19.629], [4.638, 4.973, 16.112], [8.428, 10.039, 19.316], [10.416, 6.908, 15.822], [1.343, 3.871, 22.984], [4.828, 1.108, 17.788], [3.094, 6.533, 21.885], [10.088, 10.413, 23.352], [10.318, 8.999, 19.303], [6.917, 8.931, 15.725], [4.439, 8.075, 13.96], [1.328, 5.037, 16.044], [9.321, 9.865, 12.921], [1.422, 6.277, 17.847], [7.877, 8.552, 12.627], [3.174, 0.786, 10.522], [8.362, 10.378, 15.973], [6.4, 7.594, 14.283], [1.734, 8.128, 14.206], [3.155, 2.381, 17.828], [7.969, 10.952, 13.885], [2.607, 0.372, 12.373], [10.024, 9.385, 14.845], [4.978, 9.73, 12.59], [3.2, 2.472, 13.745], [8.366, 5.07, 15.606], [5.175, 4.248, 14.375], [2.971, 3.869, 16.257]]}, "run_times": ["melt and quench of 2 cells with the learned potential PET-MAD, 64 runs (162 atoms): 1,986 to 4,595 s each on 4 vCPUs (AMD EPYC, Intel Xeon).", "r²SCAN relaxation, 125 runs (162 atoms): 136 to 668 s each on 16 vCPUs (AMD EPYC, Intel Xeon).", "HSE06 single point, 4 runs (162 atoms): 524 to 683 s each on 16 vCPUs (AMD EPYC)."]}